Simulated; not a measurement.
{"formula": "Sc3TiIr4", "space_group": "P4/mmm", "property": "Bader charges", "method": {"name": "r²SCAN, with Bader's analysis of the density", "program": "our DFT code", "known_error": "In our tests on over 100 crystals, our DFT code's and VASP's mean charges of an element differed by 0.01 e in the median, and by about 0.3 e at most, in perchlorates, where our DFT code's match a calculation with all the electrons."}, "notes": ["Sites are numbered by element in the order of the structure's list, and are given only where an element's atoms differ by 0.05 e or more.", "A Bader charge is not an oxidation state: in a salt it's usually smaller, and in an alloy it also counts how the atoms share the space.", "Our own script averages the atoms' charges, and gives any maximum of the density on a bond between two like atoms of a non-metal or metalloid to those atoms.", "Electrons between the atoms, as in an electride, count as an atom's unless the density has a maximum there.", "The values leave out spin–orbit coupling."], "structure": {"cell": {"a": 3.089, "c": 13.592}, "sites": [["Sc", "1a", 0, 0, 0], ["Sc", "2g", 0, 0, 0.2507], ["Ti", "1b", 0, 0, 0.5], ["Ir", "2h", 0.5, 0.5, 0.1274], ["Ir", "2h", 0.5, 0.5, 0.3878]], "relaxed_in": "r²SCAN", "starting_structure": "a calculated one from the Alexandria database"}, "values": {"mean_charges_e": {"Sc": 1.62, "Ti": 1.61, "Ir": -1.62}, "charges_of_unlike_sites_e": {"Ir1": -1.67, "Ir2": -1.57}, "mean_basin_volumes_Å3": {"Sc": 9.6, "Ti": 8.7, "Ir": 23.1}}, "ground_state": {"method": "r²SCAN", "program": "our DFT code", "energy_above_hull_meV_per_atom": 20, "magnetic_order": "none"}, "run_times": {"this_property": ["Our DFT code, r²SCAN single point with Bader charges (8 atoms, 676 k-points): 27 s on 4 vCPUs (AMD EPYC)."]}}